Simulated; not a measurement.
{"subject": "Segregation of Cl in place of Al to the coincidence interface of RuAl(110) with Ti-terminated TiN(111)", "series": ["Guests in place of Al at the coincidence interface of RuAl(110) with Ti-terminated TiN(111), in which the guest changes", "Cl in place of Al at the interfaces of RuAl (CsCl type), in which the other material or the faces that meet changes"], "method": "Plane-wave PAW r²SCAN, at a cutoff of 510 eV, with no spin–orbit coupling, zero-point energy or entropy. The periodic cell has 303 sites and one guest for every 1.64 nm² of the interface, 8.9 Å from its images. Its size is fixed, and its second interface, whose atoms are held, is 12.9 Å away across the RuAl. The learned potential PET-MAD proposed forms at the interface from 98 starts. r²SCAN relaxed 8 of those forms, mostly the likeliest to be lowest. The perfect crystal, in a cell of 128 sites, was searched likewise. Throughout, the perfect crystal included, the guest replaces one Al atom. It may prefer another sort of site, which isn't compared here. A guest beside a vacancy wasn't tried, and a large one may lie lower there. Nor was it tried on the sites of the TiN or inside that, where it may lie lower. Relaxations ran to 0.015 eV/Å, looser than the program's default, on 3 k-points with a Gaussian smearing of 0.25 eV. Each energy is a single point on 17 k-points, at a smearing of 0.15 eV, with a search for lower electronic states, extrapolated to no smearing. In those the program solves a few k-points and interpolates to the rest, which isn't its default, and the search's trials take a coarser mesh. The other cells' meshes are about as dense. The other methods are such single points on r²SCAN's lowest structures, scaled to their own volume of RuAl: PBEsol (480 eV, lengths × 0.9975) and RPBE (480 eV, lengths × 1.0131). Neighbours are an element's atoms up to 1.25 times as far as its nearest. A segregation energy is a form's energy less that of the guest's lowest form in the perfect crystal, so a negative one means that the interface binds it. Whether the guest would dissolve or precipitate isn't tested.", "known_errors": "In our tests on 6 cases at interfaces, twice the area moved the lowest segregation energy by 0.04 eV on average (8% of the mean size, and at most 0.11 eV), and the change in the work of separation by 0.07 eV on average (8% of the mean size, and at most 0.18 eV). Harder searches on other potentials found a form over 0.05 eV lower, in the bulk or at the interface, in none of 20 random cases, and on the faces in 4 of 20. None of those tests had a compound wire or SiO2. ", "lab_check": "Too few measurements could be compared to pass or fail our segregation energies at interfaces. Against the only one, a loosely measured enthalpy at Al's interface with Al₂O₃, r²SCAN bound the guest too weakly, by 57% of the measured size.", "clean_interface": {"method": "r²SCAN", "surface_cells_of_wire_and_partner": [13, 21], "angle_between_their_shortest_lattice_vectors_deg": 11.3, "wire_strain_percent": 0, "partner_principal_strains_percent": [1.7, -1.2], "wire_thickness_A": 12.9, "partner_thickness_A": 9.5, "wire_atoms_in_a_full_layer": 26, "wire_atoms_added_at_the_interface": 0, "wires_outer_layers": [{"atoms": 26, "spacing_from_the_partners_first_layer_A": 2.29}], "pairs_across_the_interface": {"Al-N": {"shortest_A": 3.57}, "Al-Ti": {"shortest_A": 2.63, "within_3.37_A": {"pairs_per_nm2": 20.8, "mean_A": 2.97}}, "Ru-N": {"shortest_A": 3.34}, "Ru-Ti": {"shortest_A": 2.37, "within_3.67_A": {"pairs_per_nm2": 28.1, "mean_A": 2.94}}}, "work_of_separation_J_m2": 4.7, "work_of_parting_one_layer_within_the_wire_J_m2": 4.18, "found_by": "learned potentials' searches over translations and the number of the wire's formula units, with the lowest forms relaxed in r²SCAN. The orientation and termination were chosen, and the interface was kept sharp."}, "in_the_perfect_crystal": [{"form": "in place of Al", "r²SCAN": {"site_without_the_guest": {"neighbours": "8 Ru at a mean 2.58 Å and 6 Al at a mean 2.98 Å", "Voronoi_volume_A3": 13.3}, "guest_to_neighbours_A": {"Ru": [2.41, 2.41, 2.41, 2.42, 2.58, 2.59, 2.6, 2.6], "Al": [3.1, 3.1, 3.1, 3.11, 3.11, 3.11]}, "guest_Voronoi_volume_A3": 12.6, "largest_move_of_the_host_A": 0.17, "guest_Bader_charge_e": -0.54, "guest_Hirshfeld_moment_muB": 0.0}, "PBEsol": {"guest_Hirshfeld_moment_muB": 0.0}, "RPBE": {"guest_Hirshfeld_moment_muB": 0.0}}], "at_the_interface": [{"form": "in place of Al, 1.5 Å from the plane", "such_places_per_nm2": 0.61, "r²SCAN": {"site_without_the_guest": {"neighbours": "6 Ru at a mean 2.52 Å, 1 Ti at a mean 2.63 Å and 4 Al at a mean 2.87 Å", "Voronoi_volume_A3": 13.4}, "guest_to_neighbours_A": {"Ru": [2.31, 2.32, 2.36, 2.39, 2.67, 2.78], "Ti": [2.38], "Al": [2.89, 3.01, 3.08, 3.09]}, "guest_Voronoi_volume_A3": 12.7, "largest_move_of_the_host_A": 0.22, "guest_Bader_charge_e": -0.69, "guest_Hirshfeld_moment_muB": 0.0, "segregation_energy_eV": -1.5}, "PBEsol": {"guest_Hirshfeld_moment_muB": 0.0}, "RPBE": {"guest_Hirshfeld_moment_muB": 0.0}}, {"form": "in place of Al, 1.4 Å from the plane", "such_places_per_nm2": 0.61, "r²SCAN": {"site_without_the_guest": {"neighbours": "6 Ru at a mean 2.54 Å, 2 Ti at a mean 3.00 Å and 4 Al at a mean 2.92 Å", "Voronoi_volume_A3": 14.1}, "guest_off_that_site_A": 0.49, "guest_to_neighbours_A": {"Ru": [2.28, 2.31, 2.33, 2.38, 2.73], "Ti": [2.44], "Al": [2.8, 3.08, 3.12, 3.14]}, "guest_Voronoi_volume_A3": 13.3, "largest_move_of_the_host_A": 0.21, "guest_Bader_charge_e": -0.68, "guest_Hirshfeld_moment_muB": 0.0, "segregation_energy_eV": -1.35}}, {"form": "in place of Al, 1.4 Å from the plane", "such_places_per_nm2": 0.61, "r²SCAN": {"site_without_the_guest": {"neighbours": "6 Ru at a mean 2.55 Å, 2 Ti at a mean 3.00 Å and 4 Al at a mean 2.90 Å", "Voronoi_volume_A3": 14.2}, "guest_off_that_site_A": 0.52, "guest_to_neighbours_A": {"Ru": [2.28, 2.3, 2.32, 2.38, 2.78], "Ti": [2.43], "Al": [2.79, 3.03, 3.1, 3.17]}, "guest_Voronoi_volume_A3": 13.2, "largest_move_of_the_host_A": 0.22, "guest_Bader_charge_e": -0.68, "guest_Hirshfeld_moment_muB": 0.0, "segregation_energy_eV": -1.35}}, {"form": "in place of Al, 0.6 Å from the plane", "such_places_per_nm2": 0.61, "r²SCAN": {"site_without_the_guest": {"neighbours": "6 Ru at a mean 2.58 Å, 3 Ti at a mean 3.01 Å and 4 Al at a mean 2.97 Å", "Voronoi_volume_A3": 14.3}, "guest_off_that_site_A": 0.69, "guest_to_neighbours_A": {"Ru": [2.31, 2.38, 2.7], "Ti": [2.35, 2.41], "Al": [2.86, 3.36, 3.43, 3.52], "N": [3.06, 3.78]}, "guest_Voronoi_volume_A3": 14.2, "largest_move_of_the_host_A": 0.16, "guest_Bader_charge_e": -0.77, "guest_Hirshfeld_moment_muB": 0.0, "segregation_energy_eV": -0.93}}, {"form": "in place of Al, 0.5 Å from the plane", "such_places_per_nm2": 0.61, "r²SCAN": {"site_without_the_guest": {"neighbours": "6 Ru at a mean 2.58 Å, 3 Ti at a mean 2.98 Å and 4 Al at a mean 2.97 Å", "Voronoi_volume_A3": 14.3}, "guest_off_that_site_A": 0.78, "guest_to_neighbours_A": {"Ru": [2.26, 2.38], "Ti": [2.33, 2.46, 2.61], "Al": [3.12, 3.2, 3.29, 3.74, 3.81]}, "guest_Voronoi_volume_A3": 14.5, "largest_move_of_the_host_A": 0.13, "guest_Bader_charge_e": -0.79, "guest_Hirshfeld_moment_muB": 0.0, "segregation_energy_eV": -0.88}}, {"form": "in place of Al, 0.6 Å from the plane (the roomiest site)", "such_places_per_nm2": 0.61, "r²SCAN": {"site_without_the_guest": {"neighbours": "6 Ru at a mean 2.58 Å, 3 Ti at a mean 2.98 Å and 4 Al at a mean 2.98 Å", "Voronoi_volume_A3": 14.5}, "guest_off_that_site_A": 0.82, "guest_to_neighbours_A": {"Ru": [2.3, 2.42, 2.77], "Ti": [2.35, 2.54, 2.65], "Al": [2.81, 3.37]}, "guest_Voronoi_volume_A3": 14.7, "largest_move_of_the_host_A": 0.16, "guest_Bader_charge_e": -0.81, "guest_Hirshfeld_moment_muB": 0.0, "segregation_energy_eV": -0.85}}, {"form": "in place of Al, 3.4 Å from the plane (the tightest site)", "such_places_per_nm2": 0.61, "r²SCAN": {"site_without_the_guest": {"neighbours": "8 Ru at a mean 2.60 Å and 6 Al at a mean 2.95 Å", "Voronoi_volume_A3": 13.3}, "guest_off_that_site_A": 0.42, "guest_to_neighbours_A": {"Ru": [2.28, 2.29, 2.32, 2.32, 2.83], "Al": [2.71, 3.03, 3.08, 3.1, 3.13, 3.28]}, "guest_Voronoi_volume_A3": 13.2, "largest_move_of_the_host_A": 0.16, "guest_Bader_charge_e": -0.54, "guest_Hirshfeld_moment_muB": 0.0, "segregation_energy_eV": -0.26}}], "lowest_form": {"segregation_energy_eV": {"r²SCAN": -1.5, "PBEsol": -1.46, "RPBE": -1.42}, "agreement": "The methods agree on the sign. In r²SCAN, PBEsol and RPBE the interface binds the guest. They span 0.08 eV, or 5% of the largest."}, "cohesion": {"method": "The cell is parted between its two materials by 13 Å of vacuum, with a dipole correction, and relaxed. The change in the work of separation is the guest's energy on the faces less that in its lowest form at the interface (Rice and Wang's measure), so a positive one strengthens it and a negative one embrittles it. This is ideal brittle parting, with no plasticity, and it matters only as far as the guest gathers there. r²SCAN relaxed 4 of the potential's forms on the faces. The two materials stay joined at the cell's second interface.", "lab_check": "This sort missed its lab check, of the sign of a guest's effect on adhesion. With the guest in the lowest form that counted on either face, r²SCAN (in some cases r²SCAN+rVV10) had the right sign in 12 of 13 cases where it lowers a measured adhesion, and in 6 of 11 where it raises one (3 of 11 before we found values on oxides' faces unsound, and stopped counting them). With the guest kept on the wire's face those were 9 of 13 and 9 of 11. Most of the measurements are loose, and a bare face can be far more reactive than a real one.", "doubts": ["Some of these results are doubtful; see the notes after them."], "with_the_guest_on_the_face_of_the_wire": {"form": "1.6 Å beyond the outermost plane of the face of RuAl, with one Al site left empty 1.9 Å away", "r²SCAN": {"site_without_the_guest": {"neighbours": "6 Ru at a mean 2.57 Å and 4 Al at a mean 2.96 Å"}, "guest_off_that_site_A": 1.92, "guest_to_neighbours_A": {"Ru": [2.38, 2.38]}, "largest_move_of_the_host_A": 0.2, "guest_Bader_charge_e": -0.52, "guest_Hirshfeld_moment_muB": 0.06, "change_in_work_function_eV": 0.04, "segregation_energy_eV": -3.78}, "PBEsol": {"guest_Hirshfeld_moment_muB": 0.0}, "RPBE": {"guest_Hirshfeld_moment_muB": 0.02}, "change_in_work_of_separation_eV_per_guest": {"r²SCAN": -2.27, "PBEsol": -1.58, "RPBE": -2.21}, "at_this_coverage": {"r²SCAN": {"J_m2": -0.22, "percent_of_the_clean_work": -4.7}}, "agreement": "The methods agree on the sign. In r²SCAN, PBEsol and RPBE it lowers the work of this parting, which isn't the easiest. They span 0.69 eV, or 30% of the largest."}, "with_the_guest_on_the_face_of_the_other_material": {"form": "1.8 Å beyond the outermost plane of the face of TiN, with one Al site left empty on the other face", "r²SCAN": {"site_without_the_guest": {"neighbours": "6 Ru at a mean 2.57 Å and 4 Al at a mean 2.96 Å"}, "guest_to_neighbours_A": {"Ti": [2.5, 2.51, 2.51], "N": [3.34, 3.38, 3.38]}, "largest_move_of_the_host_A": 0.22, "guest_Bader_charge_e": -0.81, "guest_Hirshfeld_moment_muB": 0.09, "change_in_work_function_eV": -0.06, "segregation_energy_eV": -5.13}, "PBEsol": {"guest_Hirshfeld_moment_muB": 0.07}, "RPBE": {"guest_Hirshfeld_moment_muB": 0.08}, "change_in_work_of_separation_eV_per_guest": {"r²SCAN": -3.63, "PBEsol": -2.9, "RPBE": -3.53}, "at_this_coverage": {"r²SCAN": {"J_m2": -0.36, "percent_of_the_clean_work": -7.6}}, "agreement": "The methods agree on the sign. In r²SCAN, PBEsol and RPBE it lowers the work of separation of the interface. They span 0.73 eV, or 20% of the largest."}, "notes_on_the_results": {"doubts": ["In r²SCAN, PBEsol and RPBE, on the faces, the cell without the guest is magnetic, and the guest can change its moments.", "The clean RuAl parts more easily within itself, so this isn't where the joint would break, and its own atoms may also gain by staying on the other face."]}}, "structure": {"about": "The lowest form at the interface, relaxed in r²SCAN, in Å, from the guest outwards. The interface is normal to z.", "cell": [[-2.983, 8.436, 0.0], [-17.896, -4.218, 0.0], [0.049, 0.296, 22.402]], "atoms": "Cl 0.00 0.00 0.00; Ru 1.40 0.23 -1.83; Ru -1.45 0.14 -1.80; Ru 1.52 -1.77 0.36; Ti 0.00 0.18 2.37; Ru -1.31 -1.98 0.26; Ru 1.20 2.36 0.30; Ru -1.66 2.20 0.38; Al -0.01 -2.04 -2.04; Al 2.99 0.35 0.10; Al -3.07 0.03 0.10; Al -0.08 2.37 -1.97; Ti 0.96 -2.65 2.54; Ti -2.11 -2.04 2.51; N -0.36 -1.49 3.65; Al 2.94 -1.89 -1.87; Ti -0.93 2.97 2.54; Ti 3.02 -0.52 2.60; Ti 2.09 2.37 2.51; Al -2.96 -2.00 -1.90; Al -0.03 0.16 -4.04; N 1.67 0.68 3.65; Ti -3.01 0.85 2.62; Al 0.03 -4.09 0.12; N -1.30 1.30 3.69; Al 2.89 2.34 -1.86; Al -3.02 2.24 -1.88; Al -0.14 4.47 0.15; Ru 1.48 -1.93 -4.02; Ru 1.46 -4.04 -1.90; Ru -1.53 -1.95 -4.02; Ru -1.51 -4.10 -1.89; Ru 4.41 -1.81 0.46; Ru 4.42 0.23 -1.87; Ru 1.46 2.27 -3.99; Ru -4.32 -2.11 0.38; Ru -1.54 2.25 -4.00; Ru -4.47 0.10 -1.90; Ru 4.28 2.41 0.40; Al 2.94 0.18 -4.01; Ru -4.51 2.17 0.42; Al -3.00 0.15 -4.03; Ru 1.43 4.45 -1.87; N 2.66 -2.15 3.70; Al -2.88 -4.16 0.16; N -3.37 -0.87 3.70; N 0.72 3.48 3.72; Ti 1.31 -0.98 4.88; Ti -1.66 -0.38 4.87; Ti 0.36 1.80 4.85; Al 2.78 4.46 0.22; N -2.36 -3.71 3.68; Al -0.03 -4.07 -4.05; N 0.67 -4.35 3.69; Ti 4.01 -3.27 2.55; Ti -5.04 -1.44 2.56; Ti -0.69 -3.20 4.86; Al 5.91 0.31 0.20; Ti -4.00 3.57 2.56; Al -5.94 0.02 0.17; Ti 5.05 1.77 2.60; Al -0.04 4.38 -4.03; N 4.65 0.08 3.72; N 3.70 2.89 3.76; N -4.32 1.93 3.75; Ti 3.34 1.22 4.92; Ti -2.65 2.45 4.91; N -0.01 0.15 6.12; Ru 4.43 -1.92 -3.94; Ru -4.50 -1.97 -3.96; Ru 1.47 0.15 -6.14; Ru -1.52 0.16 -6.15; Ru -4.46 -4.11 -1.86; Ru 4.44 2.30 -3.93; Ru -4.50 2.25 -3.97; Al -0.03 -1.95 -6.13; Ti -4.07 -4.24 2.62; Al 5.90 -1.88 -1.78; Al -3.00 -4.07 -4.01; Ru 4.39 4.44 -1.82; Al -0.02 2.26 -6.11; Al -5.95 -2.00 -1.81; Al 5.91 2.33 -1.78; Ti 5.97 -1.12 2.57; Al 2.93 4.39 -3.98; Al -5.97 2.21 -1.81; Ti 2.31 -3.79 4.90; Ti -3.67 -2.57 4.91; Ti 4.05 4.56 2.64; Ti -6.00 1.47 2.57; Ti 4.32 -1.60 4.92; N 0.99 -2.66 6.13; N -1.99 -2.05 6.14; Ti 2.33 4.03 4.94; Ti -4.67 0.25 4.93; N 2.97 -0.45 6.15; N -2.98 0.75 6.15; N 1.98 2.36 6.15; N -1.00 2.96 6.14; Al 2.96 -1.96 -6.10; Al -3.03 -1.94 -6.10; Al 2.97 2.26 -6.07; Al 5.93 0.18 -3.95; Al -3.02 2.28 -6.11; Al -5.99 0.15 -3.99; Al -5.86 -4.18 0.21; N -5.37 -3.10 3.73; N 5.66 -2.75 3.74; Al 5.82 4.47 0.20; N -6.34 -0.26 3.73; Ru -1.53 -4.04 -6.14; Ru 1.47 -4.07 -6.15; Ti -0.32 -1.52 7.36; Ru 4.44 0.15 -6.09; Ti 1.63 0.70 7.40; Ru -4.52 0.18 -6.12; Ru 7.38 -1.85 0.46; Ti -1.33 1.29 7.40; Ru 7.42 0.20 -1.80; Ru 1.47 4.36 -6.11; Ru -7.39 -2.03 0.48; Ru -7.46 0.12 -1.83; Ru -7.43 2.13 0.44; Ru 7.40 2.37 0.49; N 6.67 2.31 3.79; N 3.97 -3.26 6.16; Ti 6.28 0.62 4.96; N -4.98 -1.45 6.17; Ti 5.32 3.44 4.98; Ti -5.63 3.06 4.93; Ti 2.65 -2.11 7.39; N 4.97 1.77 6.20; Ti -3.31 -0.93 7.39; N -3.98 3.57 6.15; Ti 0.63 3.50 7.37; Al -5.99 -4.06 -3.95; Al -0.02 0.14 -8.28; Al 5.93 4.39 -3.93; Ti -7.06 -3.65 2.60; Ti -7.95 -0.84 2.58; Ti 7.94 1.14 2.61; Ti 7.01 3.96 2.62; N -3.98 -4.25 6.18; N 5.66 5.12 3.75; Ti -6.64 -1.97 4.94; N 7.61 -0.53 3.78; Ru -4.51 -4.04 -6.09; Ru 7.41 -1.93 -3.88; Ru -1.55 -1.93 -8.25; Ru 1.47 -1.99 -8.25; Ti -2.32 -3.73 7.41; N -7.32 2.54 3.78; Ru 1.51 2.22 -8.22; Al 5.92 -1.96 -6.00; Ru -7.48 -1.96 -3.90; N 5.96 -1.04 6.20; Ru -1.50 2.26 -8.24; N 3.97 4.59 6.20; Ru 4.45 4.37 -6.05; Ru 7.43 2.28 -3.89; Ru -7.46 -4.07 -1.80; N -5.97 1.37 6.18; N 1.32 -0.97 8.57; N -1.64 -0.39 8.56; Ru -7.47 2.26 -3.92; Al -6.01 -1.93 -6.04; Ti 3.62 2.91 7.41; Ti 4.61 0.11 7.44; Al 5.94 2.26 -6.02; Ti -2.34 4.11 7.38; Ti -4.30 1.87 7.42; Al 2.98 0.11 -8.26; N 0.30 1.83 8.60; Al -3.03 0.20 -8.26; Ru 7.41 4.40 -1.82; Al -5.99 2.29 -6.06; Ti -5.65 -4.78 4.97; Al 8.97 0.15 0.23; Al -8.99 0.15 0.19; Ti 7.30 -2.20 4.95; Ti -7.64 0.86 4.94; N -0.65 -3.20 8.58; Al -0.04 -4.05 -8.28; Al 8.90 -1.92 -1.76; N 3.28 1.26 8.62; N -2.66 2.40 8.61; Al 0.00 4.33 -8.27; Al -8.97 -1.95 -1.76; Al -8.95 2.24 -1.78; Ti 8.93 -1.66 2.55; N -8.31 -2.50 3.77; Ru 4.47 -2.01 -8.18; Ti -8.98 2.03 2.54; Ru -4.55 -1.89 -8.19; Ru 7.42 0.16 -6.03; Ru 4.48 2.23 -8.18; N 2.27 -3.80 8.56; Ru -7.49 0.18 -6.07; Ti -5.29 -3.13 7.45; Al -3.06 -4.00 -8.24; Ru -4.53 2.31 -8.22; N -3.59 -2.60 8.62; Ti 5.61 -2.71 7.44; Ru -7.48 -6.18 0.44; Al 3.01 4.31 -8.18; Al 8.91 0.17 -3.91; N -4.62 0.20 8.58; Ti -6.31 -0.33 7.43; N 2.25 4.05 8.58; N 4.28 -1.57 8.64; Al -8.97 0.16 -3.93; N -7.32 -5.32 3.79; Ti 0.01 0.17 9.81; N -9.28 0.33 3.74; N -6.97 -3.65 6.21; Ti 8.29 2.84 4.98; Al 5.93 0.12 -8.17; N -7.97 -0.84 6.20; Ti 1.00 -2.63 9.74; N 6.95 3.99 6.22; Ti -1.90 -2.05 9.75; N 7.95 1.17 6.23; Ti 1.90 2.38 9.72; Al -6.03 0.22 -8.23; Ti 2.97 -0.37 9.78; Ti 6.62 2.30 7.46; Ti -1.06 2.98 9.73; Ti -2.96 0.70 9.82; Ru -7.50 -4.04 -6.03; Ru -7.48 -6.16 -3.88; Ti 7.28 5.66 4.94; Al -0.09 -1.94 -10.28; Al 0.09 2.20 -10.26; Ti 9.25 0.03 4.99; Ru 7.44 4.38 -6.03; Ru -1.53 0.18 -10.49; Ru 1.51 0.07 -10.51; Ti 5.60 5.14 7.48; Ti 7.61 -0.50 7.46; N 5.24 3.46 8.64; Ti -7.27 2.48 7.43; N -5.60 3.00 8.63; N 6.28 0.65 8.66; Al 2.99 -2.09 -10.25; Al -3.16 -1.83 -10.26; Al 8.92 -1.95 -5.94; Al -3.00 2.28 -10.24; Al -6.05 -4.00 -8.16; Al 3.11 2.18 -10.26; Al -8.98 -1.94 -6.00; Al 5.99 4.35 -8.12; Ti -4.88 -1.46 9.74; Ti 3.88 -3.27 9.76; Al -8.97 2.28 -5.97; N 8.94 -1.64 6.22; N -8.96 1.98 6.21; N -6.60 -1.99 8.68; Ti 4.92 1.78 9.81; Ru 7.44 -1.99 -8.04; Ti -3.99 3.57 9.77; Ru -7.51 -1.91 -8.15; Ru 7.43 2.26 -8.13; Ru -7.51 2.33 -8.14; Ti -3.91 -4.26 9.79; Ru -1.62 -3.98 -10.53; N -5.59 -4.83 8.65; Ru 1.66 4.28 -10.46; Ru 4.49 0.02 -10.51; Ru 1.49 -4.15 -10.54; Ti -8.27 -2.52 7.49; Ru -4.57 0.29 -10.48; Ti 5.91 -0.98 9.78; Ti 3.86 4.57 9.83; Ti -5.94 1.27 9.78; N 7.25 -2.18 8.69; N -7.62 0.80 8.61; Ti -7.28 -5.33 7.47; Ti -9.31 0.29 7.46; Al 6.04 -2.12 -10.09; Al 8.88 0.17 -8.10; Al 6.05 2.20 -10.19; Al -6.14 -1.85 -10.21; Ru -4.70 -3.93 -10.43; Al -8.97 0.18 -8.16; Al -6.07 2.41 -10.21; Ru 4.68 4.31 -10.36; N 8.26 2.86 8.67; Ti -6.85 -3.66 9.84; Ru -7.48 -6.14 -8.04; N 7.27 5.64 8.67; Ti 6.88 3.98 9.83; Ti -7.95 -0.84 9.80; Ti 7.99 1.15 9.84; N 9.31 0.02 8.68; Ru 7.36 0.01 -10.39; Ru -7.50 0.27 -10.47; Al -6.06 -6.03 -10.08; Ti -8.92 1.89 9.77; Ti 8.93 -1.66 9.81; Ru -7.69 -4.02 -10.33; Al 8.94 -1.97 -9.97; Ru 7.54 4.47 -10.41; Al -9.05 -1.92 -10.16"}, "run_times": ["relaxations with the learned potential PET-MAD, which propose the guest's sites, 3 runs (128 to 303 atoms): 68 to 886 s each on 16 vCPUs (AMD EPYC).", "r²SCAN relaxation, 2 runs (128 atoms): 128 to 619 s each on 8 vCPUs (AMD EPYC).", "r²SCAN single point, with a search for lower electronic states, in the DFT code, 11 runs (128 to 303 atoms): 37 to 225 s each on one H200.", "r²SCAN single point, with a search for lower electronic states, in the DFT code (128 atoms): 321 s on 16 vCPUs (AMD EPYC).", "PBEsol stresses of the perfect crystal, for its lattice, in the DFT code (2 atoms): 5 s on 16 vCPUs (AMD EPYC).", "PBEsol single point, with a search for lower electronic states, in the DFT code (128 atoms): 121 s on 16 vCPUs (AMD EPYC).", "PBEsol single point, with a search for lower electronic states, in the DFT code, 5 runs (128 to 303 atoms): 22 to 73 s each on one H200.", "RPBE stresses of the perfect crystal, for its lattice, in the DFT code (2 atoms): 5 s on 16 vCPUs (AMD EPYC).", "RPBE single point, with a search for lower electronic states, in the DFT code (128 atoms): 195 s on 16 vCPUs (AMD EPYC).", "RPBE single point, with a search for lower electronic states, in the DFT code, 4 runs (128 to 303 atoms): 24 to 69 s each on one H100.", "r²SCAN relaxation, 5 runs (303 atoms): 16 to 128 s each on one H200.", "r²SCAN relaxation, 9 runs (303 atoms): 676 to 885 s each on 16 vCPUs (AMD EPYC, Intel Xeon).", "RPBE single point, with a search for lower electronic states, in the DFT code, 2 runs (303 atoms): 43 to 72 s each on one H200.", "r²SCAN relaxation, in which at least one calculation stopped for want of memory: 2,184 s on 32 vCPUs (AMD EPYC).", "r²SCAN relaxation (303 atoms): 110 s on one H100.", "r²SCAN single point, with a search for lower electronic states, in the DFT code, 2 runs (303 atoms): 212 to 256 s each on one H100.", "PBEsol single point, with a search for lower electronic states, in the DFT code (303 atoms): 79 s on one H100."]}